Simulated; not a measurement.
{"title": "Selective deposition: a molecule's loss from a full layer of hexyne [3-hexyne] on amorphous MoO₃ with 4.1 OH per nm² (a model of molybdenum's native oxide), by H₂ [hydrogen]", "notation": "A star marks what is bound to the surface. Where an atom or a bond is called the face's, it may be the layer's.", "scope": "Only a few sorts of loss were searched, and “the by-product” is whatever leaves the layer. No other isomer of what leaves was searched.", "series": [{"series": "Selective deposition: a molecule's loss from a layer of hexyne [3-hexyne] on each surface, by H₂ [hydrogen]", "what_changes": "the surface"}, {"series": "Selective deposition: a molecule's loss from a layer of each inhibitor on amorphous MoO₃ with 4.1 OH per nm² (a model of molybdenum's native oxide), by H₂ [hydrogen]", "what_changes": "the inhibitor"}, {"series": "Selective deposition: a molecule's loss from a layer of hexyne [3-hexyne] on amorphous MoO₃ with 4.1 OH per nm² (a model of molybdenum's native oxide), by each co-reactant", "what_changes": "the co-reactant"}], "method": {"slab": "The slab is a free film of fixed area, which a learned potential quenched from the melt, gave three split water molecules on top, and annealed. r²SCAN+rVV10 then relaxed it, and found no lower form in three anneals of 2 ps from 600 K. Its lower part is held, and its back is bare. It carries a layer of C₆H₁₁ from hexyne, held by C–O bonds, in place of some of the face's H (hexyne + H* → C₆H₁₁*), with 4 in the cell, or 2.7 per nm². Learned potentials proposed that packing, and it's full by our own criterion. For each sort of loss up to three molecules were tried, from the half that the potential finds better held (or the nearest pairs, for a disulfide), and the easiest is given. A weaker one may go sooner, and the last ones later. For this record DFT relaxed all but the 43 held atoms of the slab's 169 (Mo₂₄C₂₄H₄₆O₇₅), in a periodic cell of 13.00 by 13.00 Å at 120° (1.46 nm²) that is 32.5 Å high.", "dft": "Plane-wave PAW DFT, with a cutoff of 540 eV (around which the plane waves fade out), the Γ point alone, Gaussian smearing of 0.01 eV and a dipole correction. Each gas is one molecule in a box, at the same cutoff. Structures were converged on r²SCAN+rVV10's own forces, to 0.03 eV/Å unless a doubt says otherwise, by our optimiser, in which a learned potential only chooses the next point. Each energy is then a single point with a search for lower electronic states, magnetic ones included. The values in HSE06-D3(BJ), optB88-vdW and rev-vdW-DF2 are such single points on r²SCAN+rVV10's structures, and not those methods' own minima or saddles. ωB97M-V was run only where r²SCAN+rVV10 gives the slab a gap of over 1.2 eV in all the states concerned.", "search_for_poses": "The bound state is the lowest unreacted one that the searches for reactions met, so only places near the reacting sites were tried.", "search_for_reactions": "The sorts of reaction were chosen by rule, from the molecule's groups and the face's sites. Each was searched with the potential PET-MAD (PET-MAD-S 1.6, learned from r²SCAN without spin), with D3(BJ) added, from many docked starts at a few sites of each kind, by climbing from half-made bonds and by driving them. DFT followed the likeliest paths of the likeliest sorts, going by their tops and by how firmly their products are held. A product is its own path's, where one was joined, and a lower one may lie at another site. A saddle has a negative curvature in DFT, and was followed down on both sides. No barrier was searched for between the gas, the bound state and a path's own start. A lower path, or another reaction altogether, may exist.", "warnings": "The optimiser's points go through the program's interface for dynamics, which can warn of a trajectory's energy whenever the search jumps to an unrelated structure. A real change of electronic state at a given structure shows against its single point, and is then listed as a doubt.", "states": "All of these are r²SCAN+rVV10's, unless a key names another method. An atom's number is its place in the cell, and a bonded neighbour is any atom within about 1.3 times the sum of the covalent radii, which at a saddle can be a mere contact. Energies count from the surface before the step, with any arriving gas far away. An imaginary wavenumber is from DFT's curvature along a direction that the optimiser's model gave, so its size is a lower limit. A slab's gap and edges are those of the whole thin slab at its k-points, surface states and underside included, so they aren't the material's own. Where a molecule has no bound empty level, its LUMO is a state of its box. The dipole is the whole cell's, and is positive where its positive end is on top. Lists of vibrations hold the other atoms still, and so can give a smaller imaginary one. Positions are those of the molecule and the atoms that hold it, with the vacuum along +z."}, "known_errors": ["A second check judged r²SCAN+rVV10's mean errors by pass marks that we fixed beforehand. Its measurements are mostly of small molecules, and its desorptions mostly of weakly bound ones, near 200 K. The 55 free-energy barriers to desorption from metals were 22% off, mostly too high, which passes, but is no better than guessing one value for all (rev-vdW-DF2 was 30% off, mostly too low, and misses). Without Au and Ag r²SCAN+rVV10's error is 32%, which would miss. The 31 on bare oxides and graphite were 18% off, which passes (rev-vdW-DF2 was 29% off, and misses). The 20 prefactors of desorption were 1.5 decades off, mostly too high, which only just passes, but is no better than guessing one value for all. The 16 free-energy barriers to a first reaction on metals were 26% off, mostly too low, which misses (rev-vdW-DF2 was 26% off, mostly too low, and misses). The 14 free-energy barriers to a layer's decomposition on metals were 51% off, mostly too high, which misses, and is no better than guessing one value for all (rev-vdW-DF2 was 50% off, and misses). The worst was four times too high, in a perfect layer that left its fragments no free site, and 3 more layers gave no value. The 10 chances that a precursor reacts at a collision were 4.2 decades off, too high in 8, which misses, and is no better than guessing one value for all (rev-vdW-DF2 was 4.0 decades off, too high in 8, and misses). About half of those references are our estimates from the dose that saturates a face, whereas the calculation is for its best site. The 12 chances that H₂ or CH₄ reacts at a collision with a metal were 1.6 decades off, too high in 12, which passes (rev-vdW-DF2 was 1.0 decades off, too high in 10, and passes). The 43 full layers' densities were 27% off, which misses. On metals the outcome was right for 42 of 43 molecules that react on heating, and 18 of 27 that leave whole, which misses. Another 5 of its slowest cases hadn't ended. No rate was checked for a precursor of Mo, Ru or Hf, on a native oxide, or for any precursor on a layer.", "Outside the rates, energies are electronic ones, extrapolated to no smearing, with no zero-point, thermal or entropy terms and no spin–orbit coupling. They hold for this slab and coverage, and the slab's size wasn't varied for this case.", "The layer is one small, perfect patch, and its neighbours' rearranging adds noise to every energy. A molecule beside a gap, a step or an earlier loss may go much sooner. One that has made further bonds to the face or to its neighbours, which this layer leaves out, may go much later.", "These are calculated steps on ideal slabs, and no forecast of whether or where a film grows, even where the methods agree. A rule that we built on such steps called 22 of 50 published cases of selective deposition rightly (44%), where always saying “no selectivity” gets 25."], "doubts": ["This is one patch of 1.5 nm² of one glass, whose sites differ from each other and from other patches'. It has a hollow about 5 Å deep. All of its Mo is Mo(VI), where a real native oxide has lower oxides and the metal beneath it, which can take or give electrons.", "The C₆H₁₂O that leaves is the enol. The ketone wasn't searched, and may leave sooner.", "Some of these results are doubtful; see the notes after them."], "binding": {"value": {"quantity": "adsorption energy, which is negative where it binds. With its sign turned it's the barrier to desorption, if none lies in the way of adsorption", "eV": {"r²SCAN+rVV10": -0.14, "HSE06-D3(BJ)": -0.12, "optB88-vdW": -0.15, "rev-vdW-DF2": -0.09}, "agreement": "The slab's 4 methods with dispersion agree on the sign, and span 0.06 eV, or 43% of r²SCAN+rVV10's value."}, "held_by": "no bond or hydrogen bond, going by distances", "shortest_distances_Å": {"its H to the face's Mo": 3.19}, "states": {"the surface alone": {"bonded_neighbours_Å": {"Mo25": "O15 1.68, O83 1.81, O54 1.82, O12 1.83, O11 2.33", "O56": "H98 1.00, Mo73 1.84"}, "bader_charges_e": {"Mo25": 2.78, "O56": -1.06}, "gap_eV": {"r²SCAN+rVV10": 1.07, "HSE06-D3(BJ)": 1.62}, "band_edges_from_the_vacuum_eV": {"r²SCAN+rVV10": {"highest_filled": -5.37, "lowest_empty": -4.3}, "HSE06-D3(BJ)": {"highest_filled": -5.81, "lowest_empty": -4.19}}, "dipole_e_Å": 1.55}, "the free molecule": {"bonded_neighbours_Å": {"H170": "H171 0.74"}, "bader_charges_e": {"H170": 0.0}, "homo_lumo_gap_eV": {"r²SCAN+rVV10": 10.91, "HSE06-D3(BJ)": 11.49}}, "the bound molecule": {"bonded_neighbours_Å": {"Mo25": "O15 1.68, O83 1.81, O54 1.82, O12 1.83, O11 2.33", "O56": "H98 1.00, Mo73 1.84", "H170": "H171 0.75"}, "bader_charges_e": {"Mo25": 2.78, "O56": -1.07, "H170": 0.03, "sum over the atoms from the gas": 0.0}, "gap_eV": {"r²SCAN+rVV10": 1.07, "HSE06-D3(BJ)": 1.62}, "dipole_e_Å": 1.54}}, "vibrations": {"method": "r²SCAN+rVV10, harmonic, with imaginary wavenumbers written as negative", "moving_atoms": "H2", "zero_point_energy_less_the_reactants_eV": 0.08, "wavenumbers_per_cm": [4362, 410, 323, 287, 198, 192]}, "positions_Å": "O11 5.97 2.44 12.05; O12 6.48 2.88 14.64; O15 6.55 0.26 15.37; Mo25 6.27 1.19 13.99; O54 7.52 0.51 12.86; O56 9.81 -0.89 15.27; Mo73 11.42 -0.96 16.17; O83 4.56 0.74 13.62; H98 9.35 -1.72 14.97; H170 9.19 1.47 15.23; H171 9.06 2.20 15.17"}, "notes_on_the_binding": ["HSE06-D3(BJ)'s values are less sure, since the program warned of the surface alone and the bound molecule (dispersion reference change)."], "reactions": [{"sort": "the group's removal with the co-reactant", "equation": "C₆H₁₁* + H₂ → C₆H₁₂ + H*", "outcome": "DFT joined no sound path from the reactants to the product. A further search near the proposed top found a saddle.", "values": [{"quantity": "barrier, from the bound molecule to the highest saddle", "eV": {"r²SCAN+rVV10": 1.77, "HSE06-D3(BJ)": 1.75, "optB88-vdW": 1.72, "rev-vdW-DF2": 1.75}, "agreement": "The slab's 4 methods with dispersion span 0.05 eV, or 3% of r²SCAN+rVV10's value."}, {"quantity": "energy of the highest saddle, from the reactants apart", "eV": {"r²SCAN+rVV10": 1.64, "HSE06-D3(BJ)": 1.63, "optB88-vdW": 1.57, "rev-vdW-DF2": 1.65}, "agreement": "The slab's 4 methods with dispersion agree on the sign, and span 0.08 eV, or 5% of r²SCAN+rVV10's value."}, {"quantity": "reaction energy with the by-product in the gas, from the reactants apart", "eV": {"r²SCAN+rVV10": -0.11, "HSE06-D3(BJ)": -0.22, "optB88-vdW": 0.18, "rev-vdW-DF2": -0.05}, "agreement": "The slab's 4 methods with dispersion disagree on the sign, and span 0.40 eV, or 364% of r²SCAN+rVV10's value."}], "notes": ["HSE06-D3(BJ)'s values are less sure, since the program warned of the surface before the step, the adsorbed complex, the surface after the step and the saddle (dispersion reference change)."], "states": [{"state": "the saddle", "lengths_Å": {"C105–H170": 1.89, "H171–O14": 1.96, "H170–H171": 0.77, "C105–O14": 3.09}, "imaginary_wavenumber_per_cm": 432, "bonded_neighbours_Å": {"O14": "Mo17 1.69", "C105": "C106 1.28, C104 1.42", "H170": "H171 0.77", "H171": "H170 0.77"}, "bader_charges_e": {"O14": -0.84, "C105": -0.37, "H170": -0.04, "H171": 0.13}, "gap_eV": {"r²SCAN+rVV10": 1.1, "HSE06-D3(BJ)": 1.68}, "dipole_e_Å": 1.77}, {"state": "the surface after the step", "is": "a minimum", "lengths_Å": {"H171–O97": 0.98}, "bonded_neighbours_Å": {"O97": "H171 0.98, Mo73 1.85", "H171": "O97 0.98"}, "bader_charges_e": {"O97": -1.07, "H171": 0.64}, "gap_eV": {"r²SCAN+rVV10": 0.9, "HSE06-D3(BJ)": 1.55}, "band_edges_from_the_vacuum_eV": {"r²SCAN+rVV10": {"highest_filled": -5.67, "lowest_empty": -4.76}, "HSE06-D3(BJ)": {"highest_filled": -6.14, "lowest_empty": -4.6}}, "dipole_e_Å": 1.24}], "vibrations_at_its_top": {"method": "r²SCAN+rVV10, harmonic, with imaginary wavenumbers written as negative", "note": "The whole molecule that moves in these is another of the layer's. Of the one that reacts, only the atoms at or beside its changing bonds move.", "moving_atoms": "C7H13O", "zero_point_energy_less_the_reactants_eV": 0.07}, "positions_Å": {"the surface after the step": "O14 -1.29 8.09 17.11; Mo17 -2.68 8.31 15.95; O97 4.34 11.74 17.48; C104 0.55 8.57 18.57; C105 -0.04 7.71 17.49; C106 0.55 6.67 16.88; H171 -2.43 1.39 17.25"}}, {"sort": "the group's replacement by the co-reactant", "equation": "C₆H₁₁O* + H₂ → C₆H₁₂O + H*", "reacting_bonds": {"where_the_path's_search_began": "at a Mo atom bonded to six O, for the first molecule that was tried", "bonds_to_form": ["H171–O97", "H170–Mo73"], "bonds_to_break": ["H170–H171"], "bonds_free_to_break_or_stay": ["O97–Mo73"]}, "outcome": "One saddle was found on the path.", "values": [{"quantity": "barrier, from the bound molecule to the highest saddle", "eV": {"r²SCAN+rVV10": 2.34, "HSE06-D3(BJ)": 2.5, "optB88-vdW": 2.44, "rev-vdW-DF2": 2.33}, "agreement": "The slab's 4 methods with dispersion span 0.17 eV, or 7% of r²SCAN+rVV10's value."}, {"quantity": "energy of the highest saddle, from the reactants apart", "eV": {"r²SCAN+rVV10": 2.2, "HSE06-D3(BJ)": 2.38, "optB88-vdW": 2.29, "rev-vdW-DF2": 2.24}, "agreement": "The slab's 4 methods with dispersion agree on the sign, and span 0.18 eV, or 8% of r²SCAN+rVV10's value."}, {"quantity": "reaction energy with all the products on the surface, from the reactants apart", "eV": {"r²SCAN+rVV10": 1.07, "HSE06-D3(BJ)": 0.93, "optB88-vdW": 1.19, "rev-vdW-DF2": 1.16}, "agreement": "The slab's 4 methods with dispersion agree on the sign, and span 0.26 eV, or 24% of r²SCAN+rVV10's value."}, {"quantity": "reaction energy with the by-product in the gas, from the reactants apart", "eV": {"r²SCAN+rVV10": 1.75, "HSE06-D3(BJ)": 1.54, "optB88-vdW": 2.01, "rev-vdW-DF2": 1.68}, "agreement": "The slab's 4 methods with dispersion agree on the sign, and span 0.47 eV, or 27% of r²SCAN+rVV10's value."}, {"quantity": "desorption energy of the by-product, which includes the surface's relaxation afterwards, with no barrier searched for", "eV": {"r²SCAN+rVV10": 0.67, "HSE06-D3(BJ)": 0.61, "optB88-vdW": 0.82, "rev-vdW-DF2": 0.52}, "agreement": "The slab's 4 methods with dispersion agree on the sign, and span 0.30 eV, or 45% of r²SCAN+rVV10's value."}], "notes": ["HSE06-D3(BJ)'s values are less sure, since the program warned of the surface before the step, the saddle, the path's end, the adsorbed complex and the surface after the step (dispersion reference change)."], "states": [{"state": "the saddle", "is": "a saddle", "energy_eV": 2.2, "lengths_Å": {"H171–O97": 1.34, "H170–Mo73": 1.87, "H170–H171": 0.92, "O97–Mo73": 2.27}, "angles_deg": {"H170–H171–O97": 153, "Mo73–O97–H171": 59, "H171–H170–Mo73": 82, "O97–Mo73–H170": 63}, "imaginary_wavenumber_per_cm": 885, "bonded_neighbours_Å": {"Mo73": "O38 1.68, O56 1.88, O7 2.04, O62 2.08, O19 2.08, O97 2.27, H170 1.87, H171 1.96", "O97": "C139 1.38, Mo73 2.27", "H170": "H171 0.92, Mo73 1.87", "H171": "H170 0.92, Mo73 1.96"}, "bader_charges_e": {"Mo73": 2.73, "O97": -1.08, "H170": -0.2, "H171": 0.32}, "gap_eV": {"r²SCAN+rVV10": 0.6, "HSE06-D3(BJ)": 1.16}, "dipole_e_Å": 1.41}, {"state": "the path's end", "is": "a minimum", "energy_eV": 1.08, "lengths_Å": {"H171–O97": 0.97, "H170–Mo73": 1.68, "H170–H171": 2.72, "O97–Mo73": 2.6}, "bonded_neighbours_Å": {"Mo73": "H170 1.68, O38 1.68, O56 1.79, O7 2.03, O62 2.07, O19 2.41", "O97": "H171 0.97, C139 1.39", "H170": "Mo73 1.68", "H171": "O97 0.97"}, "bader_charges_e": {"Mo73": 2.61, "O97": -1.15, "H170": -0.2, "H171": 0.6}, "gap_eV": {"r²SCAN+rVV10": 0.71, "HSE06-D3(BJ)": 1.32}, "dipole_e_Å": 1.41}, {"state": "the surface after the step", "is": "a minimum", "lengths_Å": {"H170–Mo73": 1.7}, "bonded_neighbours_Å": {"Mo73": "O38 1.68, O56 1.82, O19 2.05, O7 2.07, O62 2.12, H170 1.70", "H170": "Mo73 1.70"}, "bader_charges_e": {"Mo73": 2.66, "H170": -0.26}, "gap_eV": {"r²SCAN+rVV10": 0.94, "HSE06-D3(BJ)": 1.48}, "band_edges_from_the_vacuum_eV": {"r²SCAN+rVV10": {"highest_filled": -5.58, "lowest_empty": -4.63}, "HSE06-D3(BJ)": {"highest_filled": -6.0, "lowest_empty": -4.52}}, "dipole_e_Å": 1.26}]}], "rates": {"about": "Rates are by transition-state theory, from each named method's energies on r²SCAN+rVV10's structures, with a value for each temperature. The spread is the range of the methods' logarithms. rev-vdW-DF2 and optB88-vdW are close kin, so their agreement shows little. Gases are ideal, with their translation, rigid rotation, symmetry number and spin. Calculated vibrations are r²SCAN+rVV10's harmonic ones, of the whole molecule and of the surface's light atoms that it engages. A small imaginary one counts as real, and any under 50 cm⁻¹ is raised to that. Estimated vibrations come from a rule of ours, which turns a gas's rigid motions into soft vibrations and is fitted to calculated ones, so their prefactors are only typical ones. On 919 calculated states, most of them outside that fit, it misses the free energy's thermal part by 12% on average (about 13-fold in a rate at 280 °C), and by far more with bulky ligands, so it's shifted to match a like calculated state where there is one. Every site is taken to cover 0.2 nm², to match the calculated one, to ignore its neighbours and to trap each molecule that strikes it while it's empty. Desorption follows from that by detailed balance. “At once” marks a constant over kT/h, about 10¹³ s⁻¹, where this theory fails and no spread is given. A reaction's rate is how fast an unreacted site is converted for good, if that were its only reaction. A layer's group that leaves as a molecule counts as lost only once it's in the gas. The rate includes the wait for a molecule, so it can't exceed the collisions, and methods that all reach that limit may still differ on the barrier. Tunnelling, other conformers and a weakly bound molecule's free gliding are left out, so the spread isn't the whole error. These are single steps on an ideal face, and not rates of growth.", "celsius": [150, 250, 350, 450], "gas_pressure_Pa": 10, "log10_collisions_with_a_site_per_second": [5.3, 5.2, 5.2, 5.1], "the_whole_molecule": {"vibrations": "calculated", "entropy_of_adsorption_J_per_mol_K_at_250_C_and_1_bar": -92, "desorption": {"log10_rate_constant_per_second": {"r²SCAN+rVV10": ["at once", "at once", "at once", "at once"], "rev-vdW-DF2": ["at once", "at once", "at once", "at once"], "optB88-vdW": ["at once", "at once", "at once", "at once"], "HSE06-D3(BJ)": ["at once", "at once", "at once", "at once"]}}, "log10_share_of_sites_taken_if_it_did_not_react": {"r²SCAN+rVV10": [-8.1, -8.2, -8.3, -8.3], "rev-vdW-DF2": [-8.6, -8.6, -8.6, -8.6], "optB88-vdW": [-7.9, -8.1, -8.2, -8.3], "HSE06-D3(BJ)": [-8.2, -8.3, -8.4, -8.4], "spread": [0.7, 0.5, 0.4, 0.3]}}, "reactions": [{"equation": "C₆H₁₁* + H₂ → C₆H₁₂ + H*", "vibrations": "calculated", "over_its_transition_state_from_the_bound_molecule": {"log10_prefactor_per_second_at_250_C": 12.3, "arrhenius_activation_energy_eV_at_250_C": {"r²SCAN+rVV10": 1.75, "rev-vdW-DF2": 1.73, "optB88-vdW": 1.7, "HSE06-D3(BJ)": 1.73}, "log10_rate_constant_per_second": {"r²SCAN+rVV10": [-8.6, -4.6, -1.9, 0.1], "rev-vdW-DF2": [-8.3, -4.4, -1.7, 0.2], "optB88-vdW": [-7.9, -4.1, -1.4, 0.5], "HSE06-D3(BJ)": [-8.3, -4.4, -1.7, 0.2], "spread": [0.7, 0.5, 0.5, 0.4]}}, "log10_chance_that_a_colliding_molecule_reacts_before_it_leaves": {"r²SCAN+rVV10": [-21.9, -18.0, -15.3, -13.4], "rev-vdW-DF2": [-22.1, -18.2, -15.5, -13.5], "optB88-vdW": [-21.1, -17.4, -14.8, -12.9], "HSE06-D3(BJ)": [-21.8, -18.0, -15.3, -13.4], "spread": [1.0, 0.8, 0.7, 0.6]}, "log10_rate_per_site_per_second_if_it_were_the_only_reaction": {"r²SCAN+rVV10": [-16.6, -12.8, -10.2, -8.3], "rev-vdW-DF2": [-16.9, -13.0, -10.3, -8.4], "optB88-vdW": [-15.8, -12.1, -9.6, -7.8], "HSE06-D3(BJ)": [-16.6, -12.7, -10.1, -8.2], "spread": [1.1, 0.9, 0.7, 0.6]}}, {"equation": "C₆H₁₁O* + H₂ → C₆H₁₂O + H*", "vibrations": "calculated and estimated", "over_its_transition_state_from_the_bound_molecule": {"log10_prefactor_per_second_at_250_C": 12.3, "log10_rate_constant_per_second": {"r²SCAN+rVV10": [-14.1, -9.0, -5.6, -3.1], "rev-vdW-DF2": [-14.0, -8.9, -5.5, -3.1], "optB88-vdW": [-15.2, -10.0, -6.4, -3.8], "HSE06-D3(BJ)": [-16.0, -10.6, -6.9, -4.2], "spread": [2.0, 1.7, 1.4, 1.1]}}, "log10_rate_per_site_per_second_if_it_were_the_only_reaction": {"r²SCAN+rVV10": [-22.1, -17.2, -13.9, -11.5], "rev-vdW-DF2": [-22.5, -17.6, -14.2, -11.7], "optB88-vdW": [-23.1, -18.0, -14.6, -12.1], "HSE06-D3(BJ)": [-24.2, -18.9, -15.3, -12.7], "spread": [2.1, 1.7, 1.4, 1.2]}}]}, "notes_on_the_results": {"doubts": ["The layer is crowded, in that its weakest molecule gains 0.3 eV less than a lone one in r²SCAN+rVV10. Any one molecule's loss can relieve that, so a fast loss may only thin the layer.", "D3's coefficients for Mo switch near these structures, by a step of about 0.17 eV for each such atom, so HSE06-D3(BJ)'s values are less sure."]}, "run_times": ["r²SCAN+rVV10 relaxation, with the learned potential PET-MAD choosing the steps, 10 runs (152 to 171 atoms): 78 to 683 s each on 16 vCPUs (AMD EPYC, Intel Xeon).", "r²SCAN+rVV10 single point, with a search for lower electronic states, 14 runs (152 to 171 atoms): 284 to 1,391 s each on 16 vCPUs (AMD EPYC, Intel Xeon).", "r²SCAN+rVV10 relaxation of a molecule in the DFT code, with the learned potential PET-MAD choosing the steps, 3 runs (2 to 19 atoms): 13 to 98 s each on 8 vCPUs (AMD EPYC, Intel Xeon).", "r²SCAN+rVV10 single point of a molecule in the DFT code, with a search for lower electronic states, 3 runs (2 to 19 atoms): 18 to 181 s each on 8 vCPUs (AMD EPYC, Intel Xeon).", "search for the step's paths with the learned potential PET-MAD and D3(BJ), 2 runs (171 atoms): 4,343 to 5,518 s each on 32 vCPUs (AMD EPYC).", "r²SCAN+rVV10 search for saddles and their ends in the DFT code, with the learned potential PET-MAD choosing the steps, 2 runs (171 atoms): 7,478 to 22,629 s each on 16 vCPUs (AMD EPYC, Intel Xeon).", "search for the lowest product with the learned potential PET-MAD and D3(BJ) (171 atoms): 755 s on 32 vCPUs (AMD EPYC).", "r²SCAN+rVV10 search near a path's top in the DFT code, with the learned potential PET-MAD choosing the steps (171 atoms): 2,080 s on 16 vCPUs (Intel Xeon).", "rev-vdW-DF2 single point, with a search for lower electronic states, 4 runs (153 to 171 atoms): 103 to 309 s each on 16 vCPUs (AMD EPYC, Intel Xeon).", "optB88-vdW single point, with a search for lower electronic states, 4 runs (153 to 171 atoms): 58 to 326 s each on 16 vCPUs (AMD EPYC, Intel Xeon).", "HSE06-D3(BJ) single point, with a search for lower electronic states, 4 runs (153 to 171 atoms): 487 to 1,457 s each on 16 vCPUs (AMD EPYC, Intel Xeon).", "anneals by molecular dynamics, and relaxations with a learned potential, and not DFT, 2 runs (152 to 153 atoms): 55 to 79 s each on one shared H100.", "rev-vdW-DF2 single point of a molecule in the DFT code, with a search for lower electronic states, 3 runs (2 to 19 atoms): 10 to 86 s each on 8 vCPUs (AMD EPYC, Intel Xeon).", "optB88-vdW single point of a molecule in the DFT code, with a search for lower electronic states, 3 runs (2 to 19 atoms): 10 to 89 s each on 8 vCPUs (AMD EPYC, Intel Xeon).", "HSE06-D3(BJ) single point of a molecule in the DFT code, with a search for lower electronic states, 3 runs (2 to 19 atoms): 9 to 119 s each on 8 vCPUs (AMD EPYC, Intel Xeon).", "rev-vdW-DF2 single points on 4 structures in the DFT code, with a search for lower electronic states (171 atoms): 1,777 s on 16 vCPUs (Intel Xeon).", "optB88-vdW single points on 4 structures in the DFT code, with a search for lower electronic states (171 atoms): 576 s on 16 vCPUs (Intel Xeon).", "HSE06-D3(BJ) single points on 4 structures in the DFT code, with a search for lower electronic states (171 atoms): 4,612 s on 16 vCPUs (Intel Xeon).", "r²SCAN+rVV10 force constants by finite differences in the DFT code, 8 runs (153 to 171 atoms): 271 to 3,303 s each on 16 vCPUs (Intel Xeon).", "r²SCAN+rVV10 force constants by finite differences in the DFT code, 2 runs (2 to 18 atoms): 25 to 1,306 s each on 8 vCPUs (AMD EPYC, Intel Xeon)."]}